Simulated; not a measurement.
{"formula": "GeSe", "space_group": "Pnma", "property": "a dopant's or impurity's charge states, levels and formation energy", "of": {"defect": "Pd on Ge's site"}, "series": ["Guests on Ge's site in GeSe (Pnma)", "Pd on Ge's site in different crystals"], "results": {"r²SCAN+rVV10": {"method": {"name": "r²SCAN+rVV10 supercell at one k-point, searched from several starting structures in PBEsol, corrected for its size, and set against HSE06's band edges, with the energies of the states that are stable or nearly so from a larger supercell of 96 atoms at four k-points", "program": "VASP 6.6.1 for the supercells and the alignment of the band edges, and our DFT code for the host's permittivities, gap in HSE06 and competing phases, with our own scripts for the search, the relaxations and the size correction", "known_error": "As it's run here, against 33 measured levels of 4d and 5d metals on a site (21 in Si or Ge), this method was 0.18 eV off on average, or 14% of the gap (35% at worst), and mostly too high, where guessing mid-gap is 26% off. Any that it didn't find in the gap (5) count as at its edge. That passed our mark. The tests of the method as it's run here weren't blind: the calculation, and our rules for which values count, were refined after results on those cases had been seen, though nothing was fitted to them. Formation energies were checked only for 8 interstitial 3d metals in Si, and were 0.43 eV (16%) from measured ones on average, and mostly too low.", "formation_energies": "They are VASP's, all raised by 0.01 eV, which is our DFT code's difference from it on single points at a charge of −1, each with its own elements. That is because VASP's PAW files here are lighter."}, "values": {"host_band_gap_in_HSE06_eV": 1.36, "stable_charges": [0, -1, -2], "further_charges_may_be_stable": true, "transition_levels": [{"charges": "0/-1", "above_valence_band_eV": 0.56, "below_conduction_band_eV": 0.8}, {"charges": "-1/-2", "above_valence_band_eV": 0.72, "below_conduction_band_eV": 0.64}], "formation_energy_with_fermi_level_at_valence_band_top_eV": {"+2": 2.07, "+1": 1.81, "0": 1.61, "-1": 2.17, "-2": 2.89, "-3": 4.34}, "formation_energy_with_fermi_level_in_mid_gap_eV": 1.49, "growth_for_these_energies": {"favours_the_defect": "most", "chemical_potentials_from_elements_at_0_K_eV": {"Pd": -0.91, "Ge": 0.0}, "in_equilibrium_with": ["the phases into which the crystal would decompose, in its place", "elemental Ge", "solid GeSe₂ from the Materials Project", "solid PdGeSe (structure by analogy)"]}, "unpaired_electrons": {"0": 0, "-1": 1, "-2": 0}, "capture_of_a_carrier": {"check_of_the_relaxation_energy": {"method": "r²SCAN+rVV10 in VASP, on its own structures, corrected for each cell's size", "in_the_first_supercell_at_one_k_point_eV": 0.16, "in_96_atoms_with_four_k_points_eV": 0.33, "doubt": "With the atoms held in the first supercell, that method's carrier may be mixed with its band, so that value isn't settled."}, "doubt": "In r²SCAN+rVV10 a larger supercell with four k-points makes the relaxation energy 106% higher. Neither cell's value is known to be right. This capture's own is the first cell's, so it and the distance, Huang–Rhys factor, barrier and emission that go with it can't be trusted. The zero-phonon line doesn't depend on it.", "charge_before": -2, "captures": "hole", "zero_phonon_line_eV": 0.72, "relaxation_energy_eV": null, "mean_phonon_energy_meV": null, "huang_rhys_factor": null, "classical_barrier_to_nonradiative_capture_eV": null, "emission_peak_if_radiative_eV": null, "emission_width_at_300_K_eV": null}}, "bader_charges": {"method": "Bader's partition of r²SCAN+rVV10's density in our DFT code, on VASP's structures and spins, in units of e. They are usually much smaller than formal charges.", "by_the_cell's_charge": {"0": {"guest": 0.07, "atom_that_it_replaces": 0.69, "nearest_neighbours": [{"element": "Ge", "count": 2, "mean_charge": 0.72, "in_the_perfect_crystal": 0.69}, {"element": "Se", "count": 3, "mean_charge": -0.55, "in_the_perfect_crystal": -0.69}]}, "−1": {"guest": 0.02, "atom_that_it_replaces": 0.69, "nearest_neighbours": [{"element": "Ge", "count": 2, "mean_charge": 0.7, "in_the_perfect_crystal": 0.69}, {"element": "Se", "count": 3, "mean_charge": -0.62, "in_the_perfect_crystal": -0.69}]}, "−2": {"guest": -0.08, "atom_that_it_replaces": 0.69, "nearest_neighbours": [{"element": "Ge", "count": 2, "mean_charge": 0.66, "in_the_perfect_crystal": 0.69}, {"element": "Se", "count": 4, "mean_charge": -0.68, "in_the_perfect_crystal": -0.69}]}}}, "second_code": {"method": "Our DFT code repeated the stable states in r²SCAN+rVV10 as single points on VASP's structures and spins, with its own PAW files and its own energies of the elements. It then searched each for a lower electronic state, with the spin free and the atoms held. The structures, the band edges, any change in a larger supercell and any hydrogen-like estimate are taken from the first calculation, so those aren't checked.", "levels_above_valence_band": {"(0/−1)": {"VASP_eV": 0.56, "dft_eV": 0.56, "difference_as_percent_of_the_gap": 0.1}, "(−1/−2)": {"VASP_eV": 0.72, "dft_eV": 0.75, "difference_as_percent_of_the_gap": 2.4}}, "formation_energy_from_the_elements_in_mid_gap": {"VASP_eV": 0.57, "dft_eV": 0.58, "difference_as_percent": 2.5}, "search_by_charge": {"0": "It found no state more than 0.05 eV lower.", "−1": "It found no state more than 0.05 eV lower.", "−2": "It found no state more than 0.05 eV lower."}}, "g0w0": {"method": "Our DFT code ran G₀W₀ from r²SCAN, without spin–orbit coupling, on the host's own cell, with a k-mesh of 4×3×2, and on the defect's closed shells, with the supercell's 48 sites and one k-point. A closed shell's quasiparticle gives the level with the atoms held, and our own code corrects that for the cell's size, taking its charge as a point. VASP's energy of the relaxation that follows is added where an electron leaves, and subtracted where one arrives. A level that takes several electrons at once is the mean of its steps. These levels weren't converged in the cell's size or checked against measurements, and a d or f level can depend strongly on the functional from which G₀W₀ starts.", "host's_gap_eV": 1.49, "levels": {"(0/−1)": {"r²SCAN+rVV10's_level_as_percent_of_HSE06's_gap": 41, "G₀W₀'s_level_above_its_valence_band_eV": 0.62, "as_percent_of_its_gap": 42, "steps": [{"from_charge": 0, "to_charge": -1, "G₀W₀'s_level_with_the_atoms_held_eV": 0.92, "r²SCAN+rVV10's_relaxation_energy_eV": 0.19, "change_in_a_larger_supercell_eV": -0.11}]}, "(−1/−2)": {"r²SCAN+rVV10's_level_as_percent_of_HSE06's_gap": 53, "G₀W₀'s_level_above_its_valence_band_eV": 0.81, "as_percent_of_its_gap": 54, "steps": [{"from_charge": -2, "to_charge": -1, "G₀W₀'s_level_with_the_atoms_held_eV": 0.57, "r²SCAN+rVV10's_relaxation_energy_eV": 0.16, "change_in_a_larger_supercell_eV": 0.07, "doubt": "With the atoms held in the first supercell, the carrier may be mixed with its band, so this relaxation energy isn't settled, and the level is less sure."}]}}}}, "HSE06": {"method": {"name": "HSE06 supercell at one k-point, with the atoms relaxed from where r²SCAN+rVV10 left them after a search in PBEsol, and corrected for its size, with r²SCAN+rVV10's changes of energy in a larger supercell of 96 atoms at four k-points", "program": "Our DFT code, after the semilocal runs in VASP 6.6.1, with our own scripts for the search, the relaxations and the size correction", "known_error": "As it's run here, against 33 measured levels of 4d and 5d metals on a site (21 in Si or Ge), this method was 0.12 eV off on average, or 10% of the gap (32% at worst), and mostly too high, where guessing mid-gap is 26% off. Any that it didn't find in the gap (6) count as at its edge. That passed our mark. The tests of the method as it's run here weren't blind: the calculation, and our rules for which values count, were refined after results on those cases had been seen, though nothing was fitted to them."}, "values": {"host_band_gap_eV": 1.37, "stable_charges": [0, -1, -2], "further_charges_may_be_stable": true, "transition_levels": [{"charges": "0/-1", "above_valence_band_eV": 0.61, "below_conduction_band_eV": 0.76}, {"charges": "-1/-2", "above_valence_band_eV": 0.87, "below_conduction_band_eV": 0.5}]}}, "DD-RSH-CAM": {"method": {"name": "DD-RSH-CAM supercell at one k-point, with the atoms relaxed from where r²SCAN+rVV10 left them after a search in PBEsol, and corrected for its size, with r²SCAN+rVV10's changes of energy in a larger supercell of 96 atoms at four k-points", "program": "Our DFT code, after the semilocal runs in VASP 6.6.1, with our own scripts for the search, the relaxations and the size correction", "known_error": "As it's run here, against 31 measured levels of 4d and 5d metals on a site (21 in Si or Ge), this method was 0.17 eV off on average, or 13% of the gap (32% at worst), and mostly too high, where guessing mid-gap is 25% off. Any that it didn't find in the gap (6) count as at its edge. That passed our mark. It gave no value for 2 more. The tests of the method as it's run here weren't blind: the calculation, and our rules for which values count, were refined after results on those cases had been seen, though nothing was fitted to them."}, "values": {"host_band_gap_eV": 1.31, "stable_charges": [0, -1, -2], "further_charges_may_be_stable": true, "transition_levels": [{"charges": "0/-1", "above_valence_band_eV": 0.51, "below_conduction_band_eV": 0.79}, {"charges": "-1/-2", "above_valence_band_eV": 0.93, "below_conduction_band_eV": 0.37}]}}}, "formation_energy_from_the_elements_in_mid_gap": {"about": "The guest comes from its element at 0 K, and any atom that it replaces returns to its own, so no compound limits their chemical potentials. The Fermi level is in the middle of HSE06's gap, and each method has its own lowest charge there. The elements have r²SCAN's structures and magnetic orders in each method, but for weak moments and moves worth under 0.05 eV, and any change that r²SCAN found in a larger supercell is added in each. Unless it's noted otherwise, the r²SCAN and rev-vdW-DF2 values are VASP's, shifted by our DFT code's difference from it on single points in r²SCAN. The HSE06 value comes from the same code and supercells as its levels, with no dispersion forces. The rev-vdW-DF2 value comes from single points in VASP on r²SCAN's structures and spins, at each charge within 0.5 eV of the lowest in r²SCAN. HSE06's and rev-vdW-DF2's formation energies haven't been checked against measurements. The charge in mid-gap is −1 in r²SCAN+rVV10, −1 in HSE06, −2 in rev-vdW-DF2. HSE06's value rests on elemental Pd, and a hybrid is poorly suited to a metal with partly filled d bands.", "r²SCAN+rVV10": {"program": "VASP, shifted towards our DFT code", "charge": -1, "energy_eV": 0.58}, "HSE06": {"program": "our DFT code", "charge": -1, "energy_eV": 0.25, "by_charge_with_fermi_level_at_valence_band_top_eV": {"0": 0.32, "−1": 0.93, "−2": 1.8}}, "rev-vdW-DF2": {"program": "VASP, shifted towards our DFT code", "charge": -2, "energy_eV": 0.78}, "agreement": {"on_the_sign": "they agree", "spread_eV": 0.53, "spread_as_percent_of_the_mean_size": 99}}, "explaining_quantities": {"about": "These are for the first supercell, and the charges that came out stable, except those whose energy is only an estimate. Each functional relaxes from the last one's structure, and stops once it's predicted to gain under 8 meV more (16 in r²SCAN, after its first step), so distances may be a few hundredths of an Å off its own minimum, or still the last one's. One k-point can split bonds that should be equal, by as much as 6% for a soft centre in a narrow gap, and so a splitting of that size doesn't show a real distortion. A guest's move off its site may be false too. Orbitals are Kohn–Sham ones at the supercell's one k-point, which misses the band edges, and count from that functional's own valence-band top with no correction for the cell's charge, so they aren't transition levels. The nearest atoms needn't all be bonded.", "host_band_edges_on_r²SCAN+rVV10's_structure_with_the_mean_potentials_aligned": {"r²SCAN+rVV10": {"valence_band_top_eV": 0.0, "conduction_band_bottom_eV": 1.02}, "HSE06": {"valence_band_top_eV": -0.15, "conduction_band_bottom_eV": 1.21}}, "host_static_permittivity_in_r²SCAN_principal_values": [16.9, 17.6, 22.3], "r²SCAN+rVV10": {"moments_and_shares": "within VASP's atomic spheres", "nearest_atoms_of_the_replaced_atom_Å": {"Se": [2.54, 2.55, 2.56]}, "by_charge": {"0": {"nearest_atoms_Å": {"Ge": [2.74], "Se": [2.5, 2.5, 2.5]}, "guest_off_its_site_Å": 1.44, "largest_move_of_a_host_atom_Å": 0.48, "the_cell's_moment_μB": 0, "highest_filled_orbital": {"eV": -0.15, "percent_on_the_guest": 2}, "lowest_empty_orbital": {"eV": 0.55, "percent_on_the_guest": 34}}, "-1": {"nearest_atoms_Å": {"Ge": [2.65], "Se": [2.55, 2.57, 2.63]}, "guest_off_its_site_Å": 1.47, "largest_move_of_a_host_atom_Å": 0.42, "the_cell's_moment_μB": 1, "moment_on_the_guest_μB": 0.35, "highest_filled_orbital": {"eV": 0.31, "percent_on_the_guest": 32}, "lowest_empty_orbital": {"eV": 0.72, "percent_on_the_guest": 42}}, "-2": {"nearest_atoms_Å": {"Ge": [2.5], "Se": [2.75, 2.85]}, "guest_off_its_site_Å": 1.17, "largest_move_of_a_host_atom_Å": 0.88, "the_cell's_moment_μB": 0, "highest_filled_orbital": {"eV": 0.18, "percent_on_the_guest": 26}, "lowest_empty_orbital": {"eV": 1.09, "percent_on_the_guest": 22}}}}, "HSE06": {"moments_and_shares": "Hirshfeld's and Voronoi's, in our DFT code", "nearest_atoms_of_the_replaced_atom_Å": {"Se": [2.53, 2.55, 2.56]}, "by_charge": {"0": {"nearest_atoms_Å": {"Ge": [2.77]}, "guest_off_its_site_Å": 1.44, "largest_move_of_a_host_atom_Å": 0.48, "the_cell's_moment_μB": 0, "highest_filled_orbital": {"eV": -0.15, "percent_on_the_guest": 1}, "lowest_empty_orbital": {"eV": 1.02, "percent_on_the_guest": 25}}, "-1": {"nearest_atoms_Å": {"Ge": [2.68], "Se": [2.55, 2.57, 2.59]}, "guest_off_its_site_Å": 1.46, "largest_move_of_a_host_atom_Å": 0.42, "the_cell's_moment_μB": 1, "moment_on_the_guest_μB": 0.41, "highest_filled_orbital": {"eV": 0.26, "percent_on_the_guest": 18}, "lowest_empty_orbital": {"eV": 1.29, "percent_on_the_guest": 32}}, "-2": {"nearest_atoms_Å": {"Se": [2.73, 2.88], "Ge": [2.53]}, "guest_off_its_site_Å": 1.2, "largest_move_of_a_host_atom_Å": 0.88, "the_cell's_moment_μB": 0, "highest_filled_orbital": {"eV": 0.2, "percent_on_the_guest": 18}, "lowest_empty_orbital": {"eV": 1.53, "percent_on_the_guest": 12}}}}, "DD-RSH-CAM": {"moments_and_shares": "Hirshfeld's and Voronoi's, in our DFT code", "nearest_atoms_of_the_replaced_atom_Å": {"Se": [2.54, 2.56, 2.56]}, "by_charge": {"0": {"nearest_atoms_Å": {"Se": [2.5], "Ge": [2.78]}, "guest_off_its_site_Å": 1.43, "largest_move_of_a_host_atom_Å": 0.47, "the_cell's_moment_μB": 0, "highest_filled_orbital": {"eV": -0.14, "percent_on_the_guest": 1}, "lowest_empty_orbital": {"eV": 1.02, "percent_on_the_guest": 24}}, "-1": {"nearest_atoms_Å": {"Ge": [2.73], "Se": [2.56, 2.58, 2.59]}, "guest_off_its_site_Å": 1.42, "largest_move_of_a_host_atom_Å": 0.39, "the_cell's_moment_μB": 1, "moment_on_the_guest_μB": 0.48, "highest_filled_orbital": {"eV": 0.15, "percent_on_the_guest": 12}, "lowest_empty_orbital": {"eV": 1.46, "percent_on_the_guest": 34}}, "-2": {"nearest_atoms_Å": {"Ge": [2.53], "Se": [2.53, 2.75, 2.88, 2.92]}, "guest_off_its_site_Å": 1.19, "largest_move_of_a_host_atom_Å": 0.84, "the_cell's_moment_μB": 0, "highest_filled_orbital": {"eV": 0.16, "percent_on_the_guest": 15}, "lowest_empty_orbital": {"eV": 1.53, "percent_on_the_guest": 10}}}}}, "structure": {"host": {"relaxed_in": "r²SCAN+rVV10", "relaxed_by": "our DFT code", "cell": {"a": 10.967, "b": 3.797, "c": 4.549}, "sites": [["Ge", "4c", 0.1245, 0.25, 0.1161], ["Se", "4c", 0.3517, 0.25, 0.9891]], "starting_structure": "a measured one from the Crystallography Open Database"}, "defect_in_r²SCAN+rVV10": {"supercell_vectors_Å": [[0.0, -3.797, -9.098], [0.0, -11.391, 0.0], [-10.967, 0.0, -4.549]], "the_16_nearest_atoms_from_the_guest_by_charge_Å": {"0": [["Ge", -2.37, 0.54, -0.51], ["Se", 0.54, 0.61, -2.36], ["Se", 0.39, 0.71, 2.37], ["Se", 2.26, -1.08, 0.1], ["Ge", 0.24, 2.63, 0.71], ["Ge", 3.01, 0.68, -1.59], ["Se", -2.81, -1.33, -2.09], ["Se", 2.68, 2.65, 0.03], ["Se", 0.47, -3.1, -2.32], ["Se", -2.75, -1.32, 2.54], ["Ge", -2.37, -3.18, -0.36], ["Se", 0.57, -3.15, 2.54], ["Ge", 2.92, 0.63, 2.8], ["Se", -2.69, 2.48, -2.03], ["Ge", 0.31, -1.26, -4.07], ["Ge", 2.83, -2.97, -1.56]], "-1": [["Ge", -2.35, 0.51, -0.46], ["Se", 0.65, 0.62, -2.38], ["Se", 0.47, 0.71, 2.42], ["Se", 2.35, -1.16, 0.07], ["Ge", 0.28, 2.54, 0.7], ["Ge", 3.1, 0.63, -1.58], ["Se", -2.78, -1.35, -2.1], ["Se", 2.74, 2.6, 0.06], ["Se", 0.56, -3.14, -2.31], ["Se", -2.72, -1.34, 2.52], ["Ge", -2.31, -3.19, -0.38], ["Se", 0.59, -3.14, 2.45], ["Ge", 2.96, 0.64, 2.83], ["Se", -2.68, 2.46, -2.03], ["Ge", 0.35, -1.27, -4.06], ["Se", -2.71, 2.46, 2.5]], "-2": [["Ge", -1.14, 1.71, -1.39], ["Ge", -1.08, -1.7, -1.48], ["Se", -1.93, 0.03, 1.61], ["Se", 1.36, -1.9, 1.46], ["Se", 1.32, 2.06, 1.46], ["Se", 2.7, 0.08, -0.94], ["Se", -1.82, 0.04, -3.23], ["Ge", 0.98, -3.69, -0.23], ["Ge", 1.0, 3.85, -0.25], ["Ge", -1.62, 1.96, 3.25], ["Ge", 1.15, 0.05, 3.97], ["Se", 1.37, -1.84, -3.48], ["Ge", -1.63, -1.95, 3.34], ["Se", 1.38, 2.02, -3.43], ["Se", -3.68, -1.91, -0.85], ["Se", -3.73, 1.88, -0.85]]}}}, "notes": {"on all the methods": ["Charges from +2 to −3 were calculated, in a supercell of 48 atoms whose images lie 9.9 Å apart. There, at one mean-value k-point, away from Γ, VASP relaxed 108 defect structures with PBEsol, and then, with r²SCAN+rVV10, the best at each charge that the defect held. A relaxation stops, often at its first step in the second functional, once it is predicted to gain under 4 meV more in the first or 8 meV in the second (16 after its first step), and that gain is counted. One that runs out of steps may have up to 50 meV left. The size correction (after Kumagai and Oba) uses a static permittivity of 17 to 22 by axis. Of the structures in PBEsol, 60 began from random distortions, at charges of +1, 0, −1, −2 and −3, and nine of these came to no usable end. Where PBEsol left other forms near the best there, the lowest few were relaxed in r²SCAN+rVV10 too. Last, six in PBEsol began from the best structure of a nearby charge. That stage, with its finds carried to nearby charges, lowered the first supercell's own state by 0.14 eV at 0. Since the first supercell's size can decide between close structures, three more of them, at charges of +1, 0 and −1, were relaxed in r²SCAN+rVV10 in a larger one too. So was one that came of relaxing a winner's structure at a nearby charge in the first supercell, at a charge of −2. For the charge −1 such a structure lies 0.11 eV (8% of HSE06's gap) below the earlier choice there, and about level with it in the first supercell. It takes that one's place in both cells. A structure that was replaced didn't go on to the hybrids, in which it could be the lower.", "An electron that might trap itself beside it wasn't sought.", "Only the nearest neighbours are listed, so longer bonds may be left out.", "Every value leaves out spin–orbit coupling, which in r²SCAN+rVV10 narrows the host's gap by 0.02 eV (2%).", "The host was relaxed with its symmetry kept. On a coarser k-mesh that both codes took, VASP's gap with the supercell's PAW files differs from our DFT code's in HSE06 by −0.004 eV (−0.3%), and in DD-RSH-CAM by +0.037 eV (+2.8%).", "DD-RSH-CAM's share of exact exchange comes from the electronic permittivity in r²SCAN, and wasn't made self-consistent. Fitted to the screening in the random-phase approximation on r²SCAN's bands, its inverse range is 1.23 Å⁻¹.", "The search can still miss a lower structure. In 91 settled defects of a random sample, twelve further random starting structures at each charge that they held lowered the least energy at some Fermi level by over 0.1 eV in 11, in r²SCAN's first supercell. The median of those falls was 0.4 eV (17% of the gap), and the largest 1.9 eV. Counting unstable charges too, 27 of 424 states fell by over 0.1 eV. This record's values include no such further random structures.", "At a charge of 0, the stage with random starts replaced the search's earlier state, for a gain of under 0.5 eV. That earlier state may not have gone on to any larger supercell or hybrid, where it could be the lower. ", "To scale any error here, 0.1 eV is 7.4% of this crystal's gap in HSE06. The tests and other runs of ours that the methods' notes cite mostly used earlier builds of the programs."], "on r²SCAN+rVV10": ["Aligned by the mean electrostatic potential, HSE06's valence-band top lies 0.15 eV below r²SCAN+rVV10's, and its conduction-band bottom 0.19 eV above r²SCAN+rVV10's, whose gap is 1.02 eV with the supercell's settings. Unless it is said below, a deep level stays put while those edges move, so its depth changes by that edge's shift.", "With r²SCAN+rVV10, VASP also relaxed the states that are stable or nearly so in a larger supercell, of 96 atoms whose images lie 14.2 Å apart, and corrected them likewise. That changed their energies by +0.27 eV at +1, +0.27 eV at 0, +0.16 eV at −1, +0.24 eV at −2 and +0.38 eV at −3. In that cell they and the perfect crystal were last relaxed with four k-points in place of one, which by itself changed their energies by up to 0.04 eV, except that a state with a trapped or a widely spread carrier kept one, and takes that change from a state without it. The results include those changes, while the structures and the relaxation that follows a capture are the first cell's. Any other charge takes the change of the nearest one that was repeated, or of that one's earlier structure where the larger cell chose another. Counting from the valence-band top, and with the structures that the larger cell chose, the first cell alone gave (0/−2) at 0.66 eV; (−2/−3) at 1.32 eV. A still larger cell might move (0/−1) and the formation energy by up to as much again, either way.", "Where one more hole or electron leaves the structure and the other spins much as they were, the number of such carriers that are taken to move with their band edge grows by at most one, and beyond the stable charges it doesn't fall. ", "No positive state was found to be stable in the gap (though the crossing (+1/0) lies only 0.20 eV inside the valence band).", "These energies put the crystal 12 meV per atom above its competing phases of other formulas, which is within the functional's error, so it is taken as level with them, which narrows the chemical potentials' range or fixes them.", "At a charge of −2 the defect can capture a hole from the valence-band top, which frees 0.72 eV. The atoms then rearrange, by 21.7 amu^½ Å in mass-weighted distance. An atom moves by 1.5 Å or more, even to the nearest copy of the final structure. Any error in HSE06's gap passes into these energies. With the atoms held, the captured hole's level lies near its band as the supercell's own run has that, which needn't be at the edge from which these energies count. So it may be mixed with that band's states, which would weaken the forces, and the relaxation energy, the phonons' energy, the Huang–Rhys factor, the barrier and any emission aren't settled. One pair of parabolas doesn't describe so long a move, so the phonons' energy, the Huang–Rhys factor and the barrier can't be trusted. This isn't the light of a transition within Pd's own d or f shells, which wasn't calculated. In our tests of an earlier version of this method in GaN, emission peaks were 0.15 to 0.9 eV too low, or 4 to 26% of its gap. In r²SCAN+rVV10 a larger supercell with four k-points makes the relaxation energy 106% higher. Neither cell's value is known to be right. This capture's own is the first cell's, so it and the distance, Huang–Rhys factor, barrier and emission that go with it can't be trusted. The zero-phonon line doesn't depend on it.", "Where Pd has a partly filled d or f shell, its levels are less sure, since r²SCAN misplaces such a shell. The search stops at a charge of −3, though the defect may have room for more electrons. So a level may be missing, and the formation energy too high where the Fermi level is high. Runs beyond it were made, but some didn't settle or moved atoms too far out for this cell.", "At a charge of +2 and +1, where it isn't stable, the last carriers may be the band's own, which only so small a cell holds near the defect. The charge −1 is stable by only 0.08 eV, which is within this method's error, so it may not be stable at all.", "The chemical potentials rest on energies at 0 K in r²SCAN+rVV10, by our DFT code, of the elements, the host and any competing phases, each relaxed within its symmetry and searched for lower magnetic states in small cells. Those phases were picked from lists of known and predicted crystals by earlier calculations and learned potentials' estimates, so one may have been missed. Unmeasured cells that seem to be only the host with a little of the guest weren't counted.", "The potentials depend on a compound of which our lists have no measured structure. If it isn't really so stable, the defect would usually cost less."], "on HSE06": ["Our DFT code then relaxed the perfect cell and seven of the defect's structures in HSE06, on the same lattice but without dispersion forces. The perfect cell's atoms moved by up to 0.01 Å, which gained 0.01 eV, and the defect's structures were given the same moves beforehand. The valence-band top and the gap of 1.37 eV are HSE06's by our DFT code for the crystal's own cell, whose atoms were relaxed likewise, but on a k-mesh and with its symmetry kept. That widened the gap by 0.01 eV.", "At each structure's end our DFT code searched for a lower electronic state, with the net spin free. The atoms were held in that search, so it can miss a state that is lower only once they have moved. For the states that count it found none more than 0.03 eV lower.", "With r²SCAN+rVV10, VASP also relaxed the states that are stable or nearly so in a larger supercell, of 96 atoms whose images lie 14.2 Å apart, and corrected them likewise. That changed their energies by +0.27 eV at +1, +0.27 eV at 0, +0.16 eV at −1, +0.24 eV at −2 and +0.38 eV at −3. In that cell they and the perfect crystal were last relaxed with four k-points in place of one, which by itself changed their energies by up to 0.04 eV, except that a state with a trapped or a widely spread carrier kept one, and takes that change from a state without it. HSE06 wasn't run in that cell, and its energies at those charges are given the same changes. A still larger cell might move a level by up to as much again, either way. Any other charge takes the change of the nearest one that was repeated, or of that one's earlier structure where the larger cell chose another.", "As the Fermi level rises through the gap, the defect's charge goes from 0 to −1, then −2. (0/−1) lies 0.61 eV above the valence-band top and 0.76 eV below the conduction-band bottom. (−1/−2) lies 0.87 eV above the valence-band top and 0.50 eV below the conduction-band bottom. No positive state was found to be stable in the gap (though the crossing (+1/0) lies only 0.18 eV inside the valence band).", "Counting from the valence-band top, the study from r²SCAN+rVV10's energies, in HSE06's gap of 1.36 eV on r²SCAN's structure, has (0/−1) at 0.56 eV; (−1/−2) at 0.72 eV.", "The defect's own relaxation in HSE06 gained 0.03 eV at +2, 0.04 eV at +1, 0.03 eV at 0, 0.02 eV at −1, 0.03 eV at −2 and 0.03 eV at −3.", "At a charge of 0 the defect can capture an electron from the conduction-band bottom, which frees 0.76 eV. The atoms then move, by 3.2 amu^½ Å in mass-weighted distance, and give 0.23 eV to phonons, so the emission peaks at 0.53 eV. Of that relaxation, 0.05 eV is the correction for the cell's size, mostly for the ions' polarisation beyond it. The motion and its forces are only those within the cell. By the forces that set off that motion, the phonons' mean energy is 21 meV, and so the Huang–Rhys factor is 11. That makes the band 0.16 eV wide at half its height in the cold, and 0.26 eV at 300 K. The two states' parabolas cross 0.31 eV up, which is the classical barrier to capture without light. Any error in HSE06's gap passes into these energies. Stiff modes rule the phonons' mean energy, so the Huang–Rhys factor is a lower bound. This isn't the light of a transition within Pd's own d or f shells, which wasn't calculated. This hybrid's light, as it's calculated here, wasn't checked against measurement.", "Where Pd has a partly filled d or f shell, its levels are less sure, since its starting structures and spins come from semilocal functionals, and a hybrid too can misplace such a shell. The search stops at a charge of −3, though the defect may have room for more electrons. So a level may be missing where the Fermi level is high. Runs beyond it were made, but some didn't settle or moved atoms too far out for this cell."], "on DD-RSH-CAM": ["Our DFT code then relaxed the perfect cell and seven of the defect's structures in DD-RSH-CAM, on the same lattice but without dispersion forces. The perfect cell's atoms moved by up to 0.01 Å, which gained 0.01 eV, and the defect's structures were given the same moves beforehand. The valence-band top and the gap of 1.31 eV are DD-RSH-CAM's by our DFT code for the crystal's own cell, whose atoms were relaxed likewise, but on a k-mesh and with its symmetry kept. That hardly changed the gap. DD-RSH-CAM's share of exact exchange falls from 100% at short range to 8% at long range, which is the inverse of the crystal's electronic permittivity, and is half way between at 0.4 Å.", "At each structure's end our DFT code searched for a lower electronic state, with the net spin free. The atoms were held in that search, so it can miss a state that is lower only once they have moved. For the states that count it found none more than 0.03 eV lower.", "With r²SCAN+rVV10, VASP also relaxed the states that are stable or nearly so in a larger supercell, of 96 atoms whose images lie 14.2 Å apart, and corrected them likewise. That changed their energies by +0.27 eV at +1, +0.27 eV at 0, +0.16 eV at −1, +0.24 eV at −2 and +0.38 eV at −3. In that cell they and the perfect crystal were last relaxed with four k-points in place of one, which by itself changed their energies by up to 0.04 eV, except that a state with a trapped or a widely spread carrier kept one, and takes that change from a state without it. DD-RSH-CAM wasn't run in that cell, and its energies at those charges are given the same changes. A still larger cell might move a level by up to as much again, either way. Any other charge takes the change of the nearest one that was repeated, or of that one's earlier structure where the larger cell chose another.", "As the Fermi level rises through the gap, the defect's charge goes from 0 to −1, then −2. (0/−1) lies 0.51 eV above the valence-band top and 0.79 eV below the conduction-band bottom. (−1/−2) lies 0.93 eV above the valence-band top and 0.37 eV below the conduction-band bottom. No positive state was found to be stable in the gap (though the crossing (+1/0) lies only 0.14 eV inside the valence band).", "Counting from the valence-band top, the study from r²SCAN+rVV10's energies, in HSE06's gap of 1.4 eV, has (0/−1) at 0.56 eV; (−1/−2) at 0.72 eV. That puts (0/−1) 0.80 eV and (−1/−2) 0.64 eV below HSE06's conduction-band bottom.", "At a charge of −2, it has 2 Ge at 2.53 Å and 4 Se at 2.53 to 2.92 Å, where Ge had 3 Se at 2.56 Å, and lies 1.2 Å off the site, and one Se atom has moved 0.8 Å towards the defect's site.", "The defect's own relaxation in DD-RSH-CAM gained 0.04 eV at +2, 0.03 eV at +1, 0.03 eV at 0, 0.04 eV at −1, 0.05 eV at −2 and 0.03 eV at −3.", "At a charge of 0 the defect can capture an electron from the conduction-band bottom, which frees 0.79 eV. The atoms then move, by 3.3 amu^½ Å in mass-weighted distance, and give 0.23 eV to phonons, so the emission peaks at 0.56 eV. Of that relaxation, 0.05 eV is the correction for the cell's size, mostly for the ions' polarisation beyond it. The motion and its forces are only those within the cell. By the forces that set off that motion, the phonons' mean energy is 20 meV, and so the Huang–Rhys factor is 11. That makes the band 0.16 eV wide at half its height in the cold, and 0.26 eV at 300 K. The two states' parabolas cross 0.34 eV up, which is the classical barrier to capture without light. Any error in DD-RSH-CAM's gap passes into these energies. Stiff modes rule the phonons' mean energy, so the Huang–Rhys factor is a lower bound. This isn't the light of a transition within Pd's own d or f shells, which wasn't calculated. This hybrid's light, as it's calculated here, wasn't checked against measurement.", "Where Pd has a partly filled d or f shell, its levels are less sure, since its starting structures and spins come from semilocal functionals, and a hybrid too can misplace such a shell. The search stops at a charge of −3, though the defect may have room for more electrons. So a level may be missing where the Fermi level is high. Runs beyond it were made, but some didn't settle or moved atoms too far out for this cell."]}, "run_times": ["HSE06 single point, with a search for lower states, in our DFT code, 2 runs (48 atoms): 251 to 456 s each on 8 vCPUs (Intel Xeon).", "HSE06 relaxation, with a search for lower states, in our DFT code, 8 runs (48 atoms): 271 to 1,122 s each on 8 vCPUs (AMD EPYC, Intel Xeon).", "HSE06 band edges of the host in our DFT code, 2 runs (8 atoms): 19 to 24 s each on 16 vCPUs (Intel Xeon).", "HSE06 relaxation of the host's own cell in our DFT code (8 atoms): 38 s on 8 vCPUs (Intel Xeon).", "DD-RSH-CAM single point, with a search for lower states, in our DFT code, 2 runs (48 atoms): 452 to 718 s each on 8 vCPUs (Intel Xeon).", "DD-RSH-CAM relaxation, with a search for lower states, in our DFT code, 8 runs (48 atoms): 173 to 3,207 s each on 8 vCPUs (AMD EPYC, Intel Xeon).", "DD-RSH-CAM band edges of the host in our DFT code, 2 runs (8 atoms): 24 to 37 s each on 16 vCPUs (Intel Xeon).", "DD-RSH-CAM relaxation of the host's own cell in our DFT code (8 atoms): 96 s on 8 vCPUs (Intel Xeon).", "HSE06 single point of a reference in our DFT code, 2 runs (1 to 2 atoms): 12 to 18 s each on 8 vCPUs (AMD EPYC).", "r²SCAN+rVV10 single point, with a search for lower states, in our DFT code, 4 runs (48 atoms): 36 to 206 s each on 8 vCPUs (AMD EPYC, Intel Xeon).", "r²SCAN+rVV10 single point of a reference in our DFT code, 2 runs (1 to 2 atoms): 3 to 4 s each on 8 vCPUs (AMD EPYC).", "G₀W₀ of the host in our DFT code (8 atoms): 31 s on 16 vCPUs (Intel Xeon).", "G₀W₀ of a doped supercell in our DFT code, 2 runs (48 atoms): 65 s each on 16 vCPUs (AMD EPYC)."]}